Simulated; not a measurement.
{"formula": "CoFeSe4", "space_group": "P2_1/c", "property": "electric field gradients and quadrupole couplings", "method": {"name": "r²SCAN", "program": "dft", "known_error": "In our tests on 74 crystals, none a known magnet or with a U, 83 quadrupole couplings lay typically 10% from the measured ones, but small ones can be far off, and in four salts with nearly degenerate d orbitals Fe's Mössbauer splittings were mostly 1.6 to 3 times too large."}, "notes": ["The gradients are for atoms at rest. Vzz is the tensor's principal value of largest size. A coupling is the size of eQVzz/h, for the isotope's tabulated quadrupole moment Q (Stone, IAEA, INDC(NDS)-0833, 2021). A site's number counts its element's sites in the structure's order.", "The gradients are those of the magnetic state, whose order, uneven filling of the orbitals or slight distortion can give a site a gradient or an asymmetry that the structure's symmetry forbids. Where it makes a site's atoms differ, the largest is given. An NQR line leaves out the hyperfine field of that order, which would split it.", "The remaining notes are on the crystal's structure and ground state.", "Without a U, r²SCAN can turn an insulating sulfide or selenide with moments into a metal, as r²SCAN did GaV₄S₈ in our tests, though most such metals had no gap in HSE06 either.", "r²SCAN can give a metal moments that are too large, or that the real one lacks, and can choose the wrong order."], "caution": "Some of these results are doubtful; see the notes after them.", "values": {"sites": {"Co": {"Vzz_1e21_V_per_m2": -2.74, "asymmetry": 0.29, "Vzz_axis": "at 53° to its shortest bond (to Se)", "isotope": "59Co", "quadrupole_coupling_size_MHz": 27.9, "highest_NQR_line_MHz": 5.92}, "Fe": {"Vzz_1e21_V_per_m2": -3.03, "asymmetry": 0.46}, "Se1": {"Vzz_1e21_V_per_m2": 32.8, "asymmetry": 0.1}, "Se2": {"Vzz_1e21_V_per_m2": 31.6, "asymmetry": 0.05}}}, "structure": {"cell": {"a": 5.818, "b": 5.845, "c": 5.837, "beta": 90.02}, "sites": [["Co", "2a", 0, 0, 0], ["Fe", "2d", 0.5, 0, 0.5], ["Se", "4e", 0.1251, 0.118, 0.3835], ["Se", "4e", 0.3831, 0.624, 0.376]], "relaxed_in": "r²SCAN", "starting_structure": "a calculated one from the Alexandria database"}, "ground_state": {"method": "r²SCAN", "program": "dft", "energy_above_hull_meV_per_atom": 44, "magnetic_order": "ferromagnetic"}, "notes_on_the_results": {"notes": ["By Löwdin's projections, Co's d orbitals hold 7.85 electrons, and dxy + dx²−y² − (dxz + dyz)/2 − dz² is −0.12, with z along the axis of Vzz. These counts move charge from anions to cations, so they compare only between sites with like neighbours, and to about 0.03 electron. A positive imbalance makes Vzz more positive, but uneven p orbitals, which aren't counted, often outweigh it.", "At Fe, Se1 and Se2, a coarser mesh of k-points may change the gradient by up to a quarter, or by 0.04 × 10²¹ V/m² where it is small."]}, "run_times": {"this_property": ["r²SCAN single point with electric field gradients, 2 runs (12 atoms, spin-polarised): 2.4 min (432 k-points) and 5.1 min (972 k-points) on 16 vCPUs (Intel Xeon).", "r²SCAN single point (12 atoms, 560 k-points, spin-polarised): 2.6 min on 16 vCPUs (Intel Xeon).", "Together these used 2.7 vCPU-hours."]}}